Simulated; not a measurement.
{"formula": "BaScCo4P4", "space_group": "P4/mmm", "property": "surface energy and work function", "of": {"face": "(1 0 0)", "terminations": ["ScCo2P2, with BaCo2P2 at 1.88 Å beneath it as cut", "BaCo2P2, with ScCo2P2 at 1.88 Å beneath it as cut"]}, "method": {"name": "r²SCAN on a slab", "program": "dft", "known_error": "In our r²SCAN tests on four faces of Fe and Ni, work functions were 0.25 to 1.0 eV too low, and Fe's mean surface energy matched measurement; other magnets' are untested."}, "notes": ["The surface stress is rough: in our test on one face of a metal, it went from 0.8 to 1.9 N/m with the mesh and the thickness.", "The moments are sizes, for each element's outermost atoms, however deep those lie. Each is within a sphere whose radius is about 0.4 of its atom's shortest bond, so a change in that bond at the face changes the value by that alone.", "The slab's two sides differ, so its energy and stress are their means, and any pair of numbers is in the order of the terminations.", "The slab is bare and stoichiometric. A learned potential (PET-OMat) chose its cut and starting positions, from which r²SCAN relaxed it, with its middle held. A reconstruction may have been missed, and no other thickness was tried.", "The remaining notes are on the crystal's structure and ground state.", "r²SCAN puts the magnetic metals Cr, Fe and Co too low in energy beside many of their compounds, so one that has been made can seem unstable, most of all where that element is among its competing phases.", "r²SCAN can give a metal moments that are too large, or that the real one lacks, and can choose the wrong order."], "caution": "Some of these results are doubtful; see the notes after them.", "structure": {"cell": {"a": 3.761, "c": 10.761}, "sites": [["Ba", "1a", 0, 0, 0], ["Sc", "1d", 0.5, 0.5, 0.5], ["Co", "4i", 0, 0.5, 0.2914], ["P", "2g", 0, 0, 0.3935], ["P", "2h", 0.5, 0.5, 0.1835]], "relaxed_in": "r²SCAN", "starting_structure": "a calculated one, made by putting other elements into a structure from the Materials Project or the Crystallography Open Database and relaxing it with the learned potential PET-OMat", "slab": {"atoms": 30, "thickness_A": 11.3, "surface_cell": {"a": 3.76, "b": 10.76, "gamma": 90.0}}}, "values": {"mean_surface_energy_J_per_m2": 1.56, "work_function_eV": [4.63, 3.35], "mean_tensile_surface_stress_averaged_over_directions_N_per_m": 0.5, "outer_atoms_move_out_from_slab_middle_A": [{"Sc": -0.05, "Co": -0.15, "P": 0.34}, {"Ba": -0.1, "Co": -0.22, "P": 0.07}], "moment_within_spheres_of_topmost_atoms_μB": [{"Co": 0.03}, {"Co": 0.59}], "their_moment_within_spheres_in_the_crystal_μB": [{"Co": 0.65}, {"Co": 0.65}]}, "ground_state": {"method": "r²SCAN", "program": "dft", "energy_above_hull_meV_per_atom": 22, "magnetic_order": "ferromagnetic", "kind_of_order_is_decided_in_this_method": false}, "notes_on_the_results": {"notes": ["Those differ slightly, which adds to the error of any difference between the runs, and can by itself fail a check.", "The slab was started in the crystal's magnetic order, and no other was tried, but the spins of some Co atoms near a face turned over.", "The cut breaks 9.9 Ba–P (3.31 Å), 9.9 Co–Co (2.66 Å), 9.9 Co–P (2.18 to 2.21 Å), 9.9 Sc–P (2.90 Å) and 4.9 Sc–Co (2.93 Å) bonds per nm², for the two new faces together.", "The remaining notes are on the crystal's structure and ground state.", "The magnetic order is undecided, since the lowest states are too close to rank with confidence."]}, "run_times": {"this_property": ["The learned potential PET-OMat, first guess at the structure, which DFT may not use (10 atoms): 9 s on 4 vCPUs (Intel Xeon).", "The learned potential PET-OMat, screening and relaxations of candidate slabs, 3 runs (at most 96 atoms): from 25 s (1 face) to 2.3 min (13 faces) on 16 vCPUs (Intel Xeon), summing to 3.5 min.", "r²SCAN relaxation in a fixed cell, 2 runs (spin-polarised, cell with vacuum): 15 s (20 atoms, 49 k-points, 4 steps) and 85 s (30 atoms, 40 k-points, 6 steps) on 16 vCPUs (AMD EPYC).", "r²SCAN single point (20 atoms, 121 k-points, spin-polarised, cell with vacuum): 74 s on 16 vCPUs (AMD EPYC).", "r²SCAN single point, 5 runs (spin-polarised): from 29 s (10 atoms, 1,620 k-points) to 2.2 min (30 atoms, 90 k-points, cell with vacuum) on 16 vCPUs, summing to 5.6 min.", "r²SCAN relaxation in a fixed cell (30 atoms, 40 k-points, spin-polarised, cell with vacuum, 5 steps): 20 min on 16 vCPUs (Intel Xeon).", "Together these used 8.4 vCPU-hours.", "These runs were for 3 cuts of its faces together."]}}